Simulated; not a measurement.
{"film": "amorphous In–La oxide (In:La = 5:1)", "defect": "one H in an oxygen vacancy", "series": "Single H atoms in oxygen vacancies in amorphous In–La oxide (In:La = 5:1), from site to site", "method": "Plane-wave PAW DFT in our DFT code, at the one k-point (¼, ¼, ¼) and at the film's own fixed lattice. r²SCAN found the structures, with the middle of a smooth cutoff at 330 eV in the searches and then at 540 eV. HSE06, DD-PBE0 and HISS are single points at those structures, at 510 eV. DD-PBE0 has 1/ε∞ = 0.245 of exact exchange, by the film's calculated ε∞, and HISS is a double range-separated hybrid. An even number of electrons was relaxed without spin, and then tested for a lower magnetic state in r²SCAN, but in the hybrids only at saddles with a narrow gap. \"HSE06, relaxed\" is no single point, but has each structure converged again in HSE06. At each charge DFT relaxed starting structures about the site, and for a full shell that stayed there a learned potential proposed more. The lowest form at the site was taken, which needn't be the lowest in the cell. Where hops were searched, it then settled, step by step, into any lower minimum that it reaches with its electrons kept, either over less than 0.2 eV or, if that minimum is no hop away, by a way no higher than its lowest hop. Values are for the settled form unless they say otherwise. Only forms with the H on metal were searched, and a hydroxyl beside trapped electrons may lie lower, as one did by 1.1 eV in r²SCAN in a cell of amorphous SnO₂. Further electrons count as the defect's if a metal within 4.2 Å of the H has a good share of them, so their trap may be a new bond beside it. Some starts at −1 moved metals, an O or the H by 1 to 3 Å to make room for one, and how fast such a form arises is unknown. The learned potential followed up only the first round of those starts, and only where that gave a new or lower form. A formation energy has the Fermi level at the conduction edge, counts O from ½O₂ and H from ½H₂ at rest, and has Kumagai and Oba's correction for a charge's images. A level (q/q′) is the Fermi level at which those charges tie. Levels are counted from the same method's conduction edge in the perfect cell, with its atoms at rest, so a negative one is in the gap and a positive one in the band. That edge is at Γ, from a 2×2×2 mesh. Electrons that spread over more than a quarter of the atoms are the band's, and give no value. Atoms' shares and charges, lengths and harmonic wavenumbers are r²SCAN's. A free energy adds the ideal gas and three modes for each atom that comes or goes, and no other change in the film's vibrations or edges. To see whether the glass itself had relaxed, each full shell's form was undone, with any missing O put back in the best of up to 25 holes. A form one hop away wasn't, and may include such a gain. It's the end of one of the lowest few hops, and others may end lower. A metal counts as bonded to O and to H within 2.65 and 2.45 Å for In and 3.2 and 2.9 Å for La. A bond to O is broken or made if it passes that by 0.15 Å on both sides. Coordinates are in Å from the O, the vacant site, the H or the middle of two H.", "film's_making": "The film is modelled by 6 cubic and periodic cells of 150 atoms, with no surface and no hydrogen of their own. They're fully oxidised (In at +3, La at +3), so no cation dopes them, and they have no carriers. A learned potential cooled each from a melt, at 30 K/ps from 1,900 to 700 K, at no pressure. Its cations began mixed at random, and cells so small can't show whether they would separate. r²SCAN relaxed the cells to zero pressure, though a cube keeps a shear stress, mostly of 1 to 2 GPa, and aged them: it put a vacancy (neutral, and +2) or a proton at each O, or a hydride beside each metal atom, relaxed, undid that and relaxed again, and kept forms that were over 0.04 eV lower with no O–O or metal–metal bond. A wider search can still find lower ones. A sputtered or ALD film isn't made so, and its structure may differ.", "known_errors": "A random sample of defects was repeated, across some tens of amorphous oxides of In or Sn with various other cations. At the same structures, 34 r²SCAN levels differed in VASP by 0.03 eV, and 70 formation energies by 0.05 (root mean squares; 2 and 4% of the gap). From each method's conduction edge, 136 levels lay on average 0.53 eV higher in r²SCAN than in the RPA with G₀W₀'s edge, and 0.38 higher in HSE06 (20 and 14% of G₀W₀'s gap). DD-PBE0's and HISS's differed from the RPA's by 2 and 4% of it (root mean squares), though their gaps are 19 and 23% wider. None of those was a one-electron level, or that of a hydroxyl's own search. The following tests are of the same methods in amorphous In–Ga–Zn oxides, and not in this film. At 34 sites r²SCAN's search was repeated with twice the effort and another seed. Of their 60 forms, 49 kept their energy within 0.05 eV. Seven came out lower, by up to 0.4 eV (about 30% of r²SCAN's gap), and four higher, by up to 0.75. Forms in five compositions were relaxed again in cells eight times as large, in r²SCAN at the lower cutoff and with no new search. Some bare vacancies then gave their electrons to the band, and fell by 0.4 to 1.5 eV (30% of r²SCAN's gap or more), so the small cell can hold forms that a film wouldn't. They were all three neutral ones whose filled level lay within 0.3 eV of the conduction edge, three of 13 from there to 0.7, and seven of nine at +1 within 0.6, but none of 13 deeper forms. With electrons kept at the defect, 39 levels moved by 0.05 eV (root mean square; 4% of that gap), and 81 formation energies by 0.06, but 20 others, in which more than five atoms move over 0.5 Å, by 0.18 (15%). Those tests were made before starts that rearrange the film were added at −1. With about twice the starts, that form's energy then stayed within 0.05 eV at 11 of 16 sites, fell at two, by up to 0.7 eV (about half of r²SCAN's gap), and rose at three, by up to 0.5. In cells eight times as large, 20 forms with two electrons trapped beside one H were relaxed again too. Five of the nine whose filled level lay over r²SCAN's conduction edge or within 0.3 eV of it gave them to the band, but none of 11 deeper ones. With their electrons kept, their levels moved by 0.05 eV (root mean square; 3% of r²SCAN's gap).", "lab_check": "Nothing that this method gives for defects in this film has been checked against measurements. Against six measured amorphous oxides with Sn or Mg, HSE06's gaps were on average 31% too narrow, and HISS's and DD-PBE0's 12 and 15% off (root mean squares). What follows is of the same method in oxides of In, Ga and Zn alone. We found no measured thermodynamic level or formation energy of this defect in an amorphous film, so those and their trends with composition are unchecked. In crystalline ZnO, r²SCAN makes H on an O site a shallow donor, as is observed. Five of hydrogen's harmonic wavenumbers in crystalline ZnO and In₂O₃ were 5.3% from measured ones in r²SCAN (root mean square, with the stretches' anharmonicity taken out), which just misses our bar of 5%. This defect's two were 8% low and 5% high. HSE06's gap of amorphous InGaZnO₄ is 21% under measured ones, and DD-PBE0's and HISS's are 8 to 9% over.", "cell": {"atoms": "In50 La10 O90", "side_Å": 12.82, "film's_density_g/cm³": 6.82}, "site": "cell 4, site 93 (In3La), an O that was chosen at random, apart from its cell's others", "that_O_in_the_perfect_film": {"its_metals_(and_how_many_O_each_has)": "In at 2.12 Å (6 O), In at 2.20 Å (5 O), In at 2.30 Å (6 O), La at 2.52 Å (9 O)", "Bader_charge_e": -1.33, "electron's_potential_energy_over_the_mean_at_O_eV": 0.18, "atoms_within_3.5_Å_xyz": "O 0.00 0.00 0.00; In 0.98 -0.37 -1.85; In -1.51 -1.36 0.84; In 1.92 0.87 0.93; La -1.31 2.12 -0.39; O -2.45 0.51 1.26; O 0.72 1.75 -2.26; O 2.80 0.12 -0.97; O 1.05 2.80 0.35; O -0.74 -1.17 2.71; O 0.92 1.42 2.69; O -1.68 -2.59 -0.81; O 2.60 -1.01 1.55; O -2.59 0.53 -1.85; O -0.39 -1.42 -3.00; In -1.24 1.10 2.92; O 1.66 -2.73 -1.36"}, "cell's_gap_eV": {"r²SCAN": 1.71, "HSE06": 2.6, "DD-PBE0": 3.26, "HISS": 3.45, "HSE06, relaxed": 2.65}, "calculated_static_permittivity_in_the_correction": 17.0, "charges": [{"charge": "+1", "starting_structures": "26", "hydrogen_is": "H on metal", "hydrogen": [{"nearest_O_Å": 2.805, "its_metals": "In at 1.92 Å (5 O), In at 2.39 Å (4 O), La at 2.76 Å (8 O)", "Bader_charge_e": -0.53}], "from_the_chosen_site_Å": 0.28, "film's_change": {"furthest_move": "In by 0.25 Å"}, "atoms_within_3.5_Å_xyz": "H 0.00 0.00 0.00; In 0.99 -0.18 -1.63; In -1.68 -1.30 1.10; In 2.14 1.16 1.18; La -1.32 2.41 -0.28; O -2.35 0.70 1.36; O 0.70 1.93 -2.06; O 2.81 0.35 -0.76; O -1.68 -2.37 -0.62; O -0.36 -1.23 -2.81; O -0.71 -0.96 2.85; O -2.54 0.75 -1.69; O 1.07 2.90 0.52; O 2.55 -0.80 1.70; O 1.68 -2.52 -1.16; O 0.96 1.60 2.84", "H's_wavenumbers_cm⁻¹": [1223, 701, 650], "formation_energy_eV": {"r²SCAN": 3.35, "HSE06": 3.28, "DD-PBE0": 3.59, "HISS": 3.84, "HSE06, relaxed": 3.32}, "of_which_the_images'_correction_in_r²SCAN_eV": 0.08, "to_add_for_a_free_energy_eV": {"for its O, against 0.2 bar of O₂": {"100 °C": -0.38}, "for its H, against 0.05 bar of H₂": {"100 °C": 0.27}, "note": "Those two gases can't be in equilibrium together. In H₂, water sets a far lower potential for O, which wasn't calculated."}}, {"charge": "0", "starting_structures": "11, of which 9 gave electrons to the conduction band", "hydrogen_is": "H on metal", "hydrogen": [{"nearest_O_Å": 2.39, "its_metals": "In at 1.83 Å (5 O), In at 2.34 Å (4 O), La at 2.39 Å (8 O)", "Bader_charge_e": -0.5}], "trapped_electrons": {"of_the_highest_filled_level": "In with 4 O has 22% (and gains 0.38 e), In with 5 O has 11% (and gains 0.20 e)", "closest_of_those_metals": "In–In at 3.64 Å, against 4.01 in the perfect film"}, "from_the_chosen_site_Å": 0.76, "film's_change": {"furthest_move": "O by 2.38 Å", "move_over_0.5_Å": "2 O and 1 In", "bonds_broken": "2 In–O", "bonds_made": "5 In–O"}, "trapped_electrons'_Kohn–Sham_level_eV": {"r²SCAN": -0.08, "HSE06": -0.42, "DD-PBE0": -1.03, "HISS": -0.79, "HSE06, relaxed": -0.58}, "formation_energy_eV": {"r²SCAN": 5.18, "HSE06": 5.2, "DD-PBE0": 5.21, "HISS": 5.83, "HSE06, relaxed": 5.19}}, {"charge": "−1", "starting_structures": "102, of which 61 gave electrons to the conduction band, 4 trapped their charge elsewhere in the film and 2 went to another place or bonding", "hydrogen_is": "H on metal", "hydrogen": [{"nearest_O_Å": 2.771, "its_metals": "In at 1.95 Å (5 O), In at 2.12 Å (4 O)", "Bader_charge_e": -0.52}], "trapped_electrons": {"of_the_highest_filled_level": "In with 4 O has 21% (and gains 0.70 e), In with 5 O has 10% (and gains 0.24 e)", "closest_of_those_metals": "In–In at 2.95 Å, against 3.41 in the perfect film"}, "from_the_chosen_site_Å": 0.49, "film's_change": {"furthest_move": "O by 1.33 Å", "move_over_0.5_Å": "2 O", "bonds_broken": "3 In–O", "bonds_made": "3 In–O"}, "atoms_within_3.5_Å_xyz": "H 0.00 0.00 0.00; In 1.10 0.04 -1.61; In -1.53 -1.00 1.06; O -1.54 -2.23 -0.59; O -2.25 0.97 1.40; In 2.31 1.50 1.02; O 0.70 2.12 -1.92; O -0.24 -1.02 -2.78; O -0.59 -0.74 2.84; La -1.25 2.74 -0.18; O -2.41 0.97 -1.64; O 2.69 -0.48 1.63; O 3.03 0.39 -0.91; O 1.80 -2.38 -1.17; In -2.33 -1.08 -2.22", "H's_wavenumbers_cm⁻¹": [1192, 721, 631], "trapped_electrons'_Kohn–Sham_level_eV": {"r²SCAN": 0.2, "HSE06": -0.12, "DD-PBE0": -0.71, "HISS": -0.38, "HSE06, relaxed": -0.4}, "formation_energy_eV": {"r²SCAN": 5.13, "HSE06": 4.84, "DD-PBE0": 4.57, "HISS": 5.06, "HSE06, relaxed": 4.78}, "of_which_the_images'_correction_in_r²SCAN_eV": 0.05, "to_add_for_a_free_energy_eV": {"for its O, against 0.2 bar of O₂": {"100 °C": -0.38}, "for its H, against 0.05 bar of H₂": {"100 °C": 0.27}, "note": "Those two gases can't be in equilibrium together. In H₂, water sets a far lower potential for O, which wasn't calculated."}}], "level_(+1/−1)_from_the_conduction_edge_eV": {"r²SCAN": 0.89, "HSE06": 0.78, "DD-PBE0": 0.49, "HISS": 0.61, "HSE06, relaxed": 0.73}, "stable_charge_at_the_conduction_edge,_before_any_hop": {"r²SCAN": "+1", "HSE06": "+1", "DD-PBE0": "+1", "HISS": "+1", "HSE06, relaxed": "+1"}, "those_methods_agree_on_it": true, "formation_energy_of_this_site's_vacancy_with_no_H,_before_any_settling_elsewhere,_by_charge_eV": {"+2": {"r²SCAN": 3.39, "HSE06": 3.44, "DD-PBE0": 4.04, "HISS": 4.43, "HSE06, relaxed": 3.44}, "0": {"r²SCAN": 4.12, "HSE06": 3.86, "DD-PBE0": 3.87, "HISS": 4.33, "HSE06, relaxed": 3.82}}, "energy_of_filling_it_from_H₂,_for_each_H,_with_electrons_at_the_conduction_edge_eV": {"from charge 0 to +1": {"r²SCAN": -0.77, "HSE06": -0.57, "DD-PBE0": -0.28, "HISS": -0.49, "HSE06, relaxed": -0.5}, "from charge +2 to +1": {"r²SCAN": -0.04, "HSE06": -0.15, "DD-PBE0": -0.45, "HISS": -0.59, "HSE06, relaxed": -0.12}}, "notes": ["At charge 0, in r²SCAN, HSE06 and relaxed HSE06, the highest filled level lies over the conduction edge or within 0.6 eV of it, so in a larger cell the band may take its electrons.", "At charge −1, in r²SCAN and HSE06, the highest filled level lies over the conduction edge or within 0.3 eV of it, so in a larger cell the band may take its electrons.", "At charge −1, the film doesn't go back once the defect is undone, but in r²SCAN stays 0.21 eV over where it began."], "note_on_the_runs": "A run of rough relaxations has up to four, with the time of all and the steps of the longest.", "run_times": ["rough r²SCAN relaxations of a search, in our DFT code, 73 runs (150 atoms): 65 to 2,672 s each on 4 vCPUs (AMD EPYC, AMD EPYC 9755, Intel Xeon).", "relaxations with a learned potential, and not DFT, 2 runs (150 atoms): 6 to 7 s each on one shared H100.", "r²SCAN relaxation and single point, in our DFT code, 6 runs (150 atoms): 181 to 865 s each on 8 vCPUs (AMD EPYC 9755, Intel Xeon).", "single points in HSE06, DD-PBE0, HISS, with the search for lower states, in our DFT code, 4 runs (150 atoms): 45 to 153 s each on one H100.", "HSE06 relaxation and single point, in our DFT code, 4 runs (150 atoms): 22 to 77 s each on one H100.", "r²SCAN force constants by finite differences, in our DFT code, 3 runs (150 atoms): 142 to 440 s each on 8 vCPUs (AMD EPYC, AMD EPYC 9755, Intel Xeon).", "the molecule O₂ in each method, in our DFT code (2 atoms): 634 s on 8 vCPUs (Intel Xeon).", "the molecule H₂ in each method, in our DFT code (2 atoms): 108 s on 8 vCPUs (AMD EPYC 9755).", "single points in HSE06, DD-PBE0, HISS, with the search for lower states, in our DFT code (150 atoms): 690 s on 16 vCPUs (AMD EPYC).", "HSE06 relaxation and single point, in our DFT code (150 atoms): 410 s on 16 vCPUs (AMD EPYC).", "single points in r²SCAN, HSE06, DD-PBE0, HISS, with the search for lower states, in our DFT code (150 atoms): 2,549 s on 32 vCPUs (AMD EPYC).", "single points in HSE06, with the search for lower states, in our DFT code (150 atoms): 34 s on one H100."]}